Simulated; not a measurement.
{"material": "amorphous Si₅₉P₂₄Sr₁₇ oxide", "family": "silicate glasses and oxynitrides", "design": {"base": "Si", "second": "P", "second_percent": 24, "third": "Sr", "third_percent": 17, "fourth": null, "fourth_percent": 0, "nitrogen": 0}, "nominal_atomic_percent": {"O": 66.1, "P": 8.14, "Si": 20.0, "Sr": 5.76}, "method": "One cell of this glass, which learned potentials quenched from the melt and DFT then relaxed. One cell's values scatter about the glass's. Springs kept the hot anions from pairing. So fast a quench leaves more disorder than a real glass has, and the composition may really crystallise or unmix. VASP then calculated the cells in r²SCAN+rVV10 at one k-point, without spin. A cell counts as relaxed if no force is over 0.15 eV/Å. A learned potential proposes how the ions follow a strain or a field, and directions in which it slides are pinned. That can leave one cell's modulus a fifth too high. The moduli are Voigt's averages, an upper bound. Neighbours are counted within 1.32 times the cation's usual distance to its three nearest anions, and their means are over the cations. The mean bond length averages each kind of bond's median. The formation energy is from the elements' crystals and molecules, whose runs had their own cutoff and k-meshes, with no correction. The electrons' responses are plain r²SCAN's. The spectrum is of independent electrons on a finer mesh, with the empty bands raised by HSE06's shift. Tauc's line is fitted where α is 30,000 to 200,000 per cm, and no gap is given where it ends well below the cells' lowest transitions. The index is at 633 nm, from ε∞ in a finite field, with that spectrum's dispersion.", "check_against_measurements": {"summary": "Against measurements on dense films and bulk glasses of oxides and oxynitrides, this method's mean error, and its root-mean-square error in a change, were: density 1% low and 5% (45 cases); Young's modulus 18% low and 21% (29 cases); index 1% high and 3% (34 cases); dielectric constant κ 3% low and 37% (76 cases); Tauc gap 13% low and 23% (31 cases, and 1 with no value). Over amorphous materials of all sorts, they were 1% high and 2% for 50 bond lengths, and 1% high and 13% for 53 coordination numbers. No formation energy or thermal conductivity was compared.", "properties": {"density": {"bar": "met", "least_change_taken_as_resolved": "12%"}, "Young's modulus": {"bar": "missed, with an error in a change of 21% (23% among films), against a bar of 11% and 64% for predicting no change", "least_change_taken_as_resolved": "26%"}, "refractive index": {"bar": "missed, with an error in a change of 4.1% among films, against a bar of 3.5% and 19% for predicting no change", "least_change_taken_as_resolved": "7%"}, "dielectric constant κ": {"bar": "missed, with an error in a change of 37% (45% among films), against a bar of 15% and 90% for predicting no change", "least_change_taken_as_resolved": "57%"}, "Tauc gap": {"bar": "missed, with an error in a change of 23%, against a bar of 9% and 39% for predicting no change", "least_change_taken_as_resolved": "26%"}, "mean bond length": {"bar": "missed, with an error in a change of 2.7% among films, against a bar of 2% and 22% for predicting no change", "least_change_taken_as_resolved": "4%"}, "mean coordination number": {"bar": "missed, with an error in a change of 13% (15% among films), against a bar of 10% and 69% for predicting no change", "least_change_taken_as_resolved": "17%"}}}, "atoms_in_the_cell": {"O": 66, "P": 8, "Si": 20, "Sr": 6}, "density_g_per_cm3": 2.737, "youngs_modulus_gpa": 47.053, "mean_coordination": 4.588, "mean_bond_length_angstrom": 1.889, "formation_energy_ev_per_atom": -2.868, "static_dielectric_constant": 5.628, "refractive_index": 1.526, "tauc_gap_ev": 7.234, "bulk_modulus_gpa": 30.384, "shear_modulus_gpa": 18.944, "electronic_dielectric_constant": 2.3, "hse06_gap_between_levels_at_gamma_ev": 5.685, "failures": [], "structure_from_the_learned_potential": {"cubic_cell_side_angstrom": 11.325, "positions_angstrom": {"O": [[4.526, 5.019, 10.949], [10.281, 2.573, 8.879], [3.171, 9.597, 3.233], [8.456, 11.182, 3.752], [9.965, 1.194, 5.337], [5.013, 10.004, 1.332], [10.274, 5.067, 7.988], [4.17, 7.537, 2.055], [3.314, 1.086, 8.187], [1.918, 5.211, 3.814], [6.845, 11.032, 11.104], [1.85, 7.259, 10.871], [10.701, 7.06, 2.743], [9.182, 10.377, 10.329], [8.741, 5.42, 3.115], [1.133, 3.675, 7.895], [1.768, 4.941, 1.239], [2.161, 9.689, 11.22], [7.666, 4.709, 0.272], [5.597, 7.635, 7.444], [7.213, 0.831, 5.766], [10.672, 10.757, 8.235], [4.848, 1.152, 6.207], [8.89, 10.373, 6.41], [0.431, 9.901, 1.891], [0.372, 1.354, 3.327], [6.262, 3.046, 7.099], [6.873, 3.608, 4.735], [6.19, 6.338, 3.245], [0.482, 2.736, 1.006], [6.0, 5.367, 6.346], [2.505, 2.823, 2.681], [0.211, 0.004, 10.825], [2.493, 3.256, 10.651], [8.938, 0.299, 1.332], [10.926, 3.595, 4.61], [2.443, 8.693, 8.888], [0.121, 8.883, 9.992], [8.127, 3.771, 9.068], [4.829, 2.655, 9.676], [6.939, 1.433, 2.349], [4.354, 0.245, 10.567], [7.756, 6.518, 7.698], [8.179, 1.523, 7.919], [0.195, 4.433, 10.304], [8.306, 4.444, 6.67], [3.202, 2.963, 6.507], [9.564, 8.543, 7.879], [5.799, 8.901, 3.606], [8.541, 1.673, 10.416], [9.223, 2.132, 3.032], [2.389, 0.651, 5.858], [8.9, 6.859, 0.749], [1.415, 7.497, 4.823], [2.37, 5.488, 6.384], [11.2, 9.481, 6.114], [3.97, 6.605, 4.562], [6.791, 6.962, 10.719], [5.896, 0.647, 8.407], [8.851, 6.02, 9.771], [1.993, 0.617, 1.355], [5.332, 9.176, 10.109], [3.478, 4.636, 8.594], [7.171, 7.426, 5.431], [8.257, 7.999, 3.054], [4.151, 4.877, 2.547]], "P": [[8.742, 2.358, 9.022], [1.689, 8.577, 10.155], [10.157, 9.691, 7.133], [8.3, 0.934, 2.62], [7.958, 6.07, 11.079], [3.385, 1.397, 6.637], [6.925, 4.048, 6.126], [6.569, 6.797, 6.717]], "Si": [[2.552, 4.213, 7.341], [4.58, 1.128, 9.262], [5.318, 10.37, 11.122], [10.515, 2.189, 4.143], [11.176, 3.979, 8.789], [1.223, 3.876, 0.104], [1.324, 1.865, 2.102], [6.352, 1.381, 7.016], [1.145, 10.698, 0.741], [8.667, 5.203, 8.311], [4.585, 6.35, 3.082], [3.885, 3.92, 10.068], [4.503, 9.128, 2.583], [8.34, 0.198, 11.137], [6.884, 7.728, 3.795], [8.654, 0.26, 5.368], [9.195, 6.76, 2.384], [2.574, 4.423, 2.572], [10.751, 10.35, 9.819], [2.416, 6.308, 4.973]], "Sr": [[4.306, 7.061, 9.75], [10.58, 5.853, 4.874], [7.488, 8.708, 9.197], [6.963, 3.959, 2.373], [1.456, 7.697, 2.001], [1.294, 10.273, 4.392]]}}, "structure_relaxed_by_dft": {"cubic_cell_side_angstrom": 11.321, "positions_angstrom": {"O": [[4.513, 5.01, 10.99], [10.276, 2.573, 8.871], [3.148, 9.577, 3.201], [8.445, 11.181, 3.747], [9.958, 1.198, 5.334], [5.023, 10.006, 1.337], [10.275, 5.07, 7.983], [4.19, 7.528, 2.042], [3.307, 1.098, 8.183], [1.926, 5.213, 3.813], [6.843, 11.03, 11.089], [1.849, 7.234, 10.863], [10.701, 7.072, 2.71], [9.187, 10.378, 10.316], [8.741, 5.437, 3.099], [1.14, 3.679, 7.897], [1.762, 4.93, 1.243], [2.154, 9.652, 11.235], [7.687, 4.717, 0.274], [5.578, 7.616, 7.45], [7.203, 0.828, 5.766], [10.677, 10.734, 8.213], [4.833, 1.158, 6.2], [8.883, 10.367, 6.404], [0.417, 9.907, 1.896], [0.382, 1.343, 3.335], [6.261, 3.05, 7.089], [6.89, 3.609, 4.726], [6.198, 6.337, 3.255], [0.478, 2.722, 1.013], [6.006, 5.366, 6.33], [2.505, 2.818, 2.686], [0.23, 11.319, 10.805], [2.488, 3.245, 10.65], [8.936, 0.29, 1.332], [10.926, 3.603, 4.593], [2.445, 8.681, 8.893], [0.125, 8.868, 9.988], [8.127, 3.77, 9.063], [4.829, 2.658, 9.683], [6.945, 1.438, 2.334], [4.341, 0.248, 10.568], [7.744, 6.515, 7.696], [8.179, 1.516, 7.923], [0.19, 4.428, 10.306], [8.302, 4.445, 6.668], [3.204, 2.97, 6.509], [9.53, 8.543, 7.894], [5.785, 8.896, 3.614], [8.541, 1.676, 10.409], [9.236, 2.12, 3.023], [2.376, 0.666, 5.859], [8.859, 6.898, 0.737], [1.414, 7.501, 4.812], [2.384, 5.493, 6.385], [11.157, 9.421, 6.1], [3.975, 6.605, 4.557], [6.776, 6.937, 10.674], [5.888, 0.65, 8.404], [8.859, 6.022, 9.766], [2.004, 0.612, 1.35], [5.319, 9.173, 10.112], [3.482, 4.64, 8.608], [7.154, 7.442, 5.444], [8.255, 8.014, 3.063], [4.155, 4.871, 2.551]], "P": [[8.74, 2.36, 9.017], [1.688, 8.553, 10.154], [10.133, 9.668, 7.126], [8.301, 0.935, 2.614], [7.956, 6.074, 11.062], [3.376, 1.407, 6.634], [6.927, 4.047, 6.116], [6.558, 6.793, 6.721]], "Si": [[2.561, 4.22, 7.348], [4.573, 1.133, 9.261], [5.312, 10.373, 11.12], [10.518, 2.187, 4.14], [11.174, 3.98, 8.785], [1.216, 3.864, 0.109], [1.329, 1.852, 2.107], [6.335, 1.382, 7.007], [1.147, 10.689, 0.741], [8.666, 5.206, 8.301], [4.594, 6.343, 3.078], [3.885, 3.92, 10.083], [4.501, 9.122, 2.578], [8.341, 0.198, 11.129], [6.883, 7.731, 3.807], [8.645, 0.262, 5.365], [9.187, 6.783, 2.367], [2.579, 4.418, 2.573], [10.756, 10.337, 9.802], [2.419, 6.312, 4.974]], "Sr": [[4.311, 7.049, 9.769], [10.581, 5.861, 4.846], [7.463, 8.726, 9.198], [6.963, 3.959, 2.361], [1.463, 7.705, 1.994], [1.301, 10.245, 4.429]]}}, "run_times": ["melt and quench on the learned potential PET-MAD-S 1.6 (with VASP's single points, to correct its pressure), 6 runs (98 to 100 atoms): 4,084 to 10,795 s each on 4 vCPUs (AMD EPYC, Intel Xeon).", "r²SCAN+rVV10 relaxation in VASP, 6 runs (98 to 100 atoms): 419 to 1,974 s each on 16 vCPUs (AMD EPYC, Intel Xeon).", "r²SCAN response to a field in VASP, 4 runs (98 to 100 atoms): 1,493 to 2,722 s each on 16 vCPUs (AMD EPYC, Intel Xeon).", "r²SCAN response to a field in VASP (again, by damped steps, as the Born charges had missed their sum rule), 4 runs (98 to 100 atoms): 971 to 3,324 s each on 16 vCPUs (AMD EPYC, Intel Xeon).", "r²SCAN+rVV10 force constants in VASP, 4 runs (98 to 100 atoms): 445 to 731 s each on 16 vCPUs (AMD EPYC, Intel Xeon).", "r²SCAN+rVV10 elastic constants in VASP, 6 runs (98 to 100 atoms): 841 to 1,601 s each on 16 vCPUs (AMD EPYC, Intel Xeon).", "HSE06 levels in VASP, 4 runs (98 to 100 atoms): 143 to 231 s each on 16 vCPUs (AMD EPYC, Intel Xeon).", "r²SCAN optical spectrum in VASP, 4 runs (98 to 100 atoms): 611 to 841 s each on 16 vCPUs (AMD EPYC)."]}